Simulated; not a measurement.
{"formula": "Ca3AsN", "space_group": "Pnma", "property": "point defect", "of": {"defect": "Se on As's site"}, "method": {"name": "HSE06 supercell at one k-point, with the atoms held where r²SCAN left them after a search in PBEsol, and corrected for its size", "program": "VASP 6.6.1, with our DFT code for the band gap and the permittivities, and pydefect 0.10.1 for the correction"}, "notes": ["Charges from +1 to −1 were calculated, in a supercell of 60 atoms whose images lie 9.5 Å apart. There, at one mean-value k-point, away from Γ, VASP relaxed ten defect structures with PBEsol, and then, with r²SCAN, the best at each charge that the defect held. A relaxation stops, often at its first step in the second functional, once it is predicted to gain under 4 meV more in the first or 8 meV in the second, and that gain is counted. One that runs out of steps may have up to 50 meV left. The size correction (after Kumagai and Oba) uses a static permittivity of 23 to 26 by axis.", "Only the nearest neighbours are listed, so longer bonds may be left out.", "A shallow level's depth isn't the hybrid's own, since the model takes its mass and permittivity from the study in r²SCAN.", "The remaining notes are on the crystal's structure and ground state.", "The gap in r²SCAN is typically 20 to 30% too narrow, by our tests."], "caution": "Some of these results are doubtful; see the notes after them.", "structure": {"cell": {"a": 6.699, "b": 9.502, "c": 6.701}, "sites": [["Ca", "4c", 0.0062, 0.25, 0.0396], ["Ca", "8d", 0.2186, 0.0204, 0.7186], ["As", "4c", 0.4834, 0.25, -0.0019], ["N", "4a", 0, 0, 0]], "relaxed_in": "r²SCAN", "starting_structure": "a measured one from the Crystallography Open Database"}, "values": {"host_band_gap_eV": 1.7, "stable_charges": [1, 0], "further_charges_may_be_stable": true, "transition_levels": [{"charges": "+1/0", "above_valence_band_eV": 1.7, "below_conduction_band_eV": 0.0, "kind": "shallow donor"}]}, "ground_state": {"method": "r²SCAN", "program": "our DFT code", "energy_above_hull_meV_per_atom": 0, "magnetic_order": "none"}, "notes_on_the_results": {"notes": ["VASP then ran HSE06 on two of the defect's structures and on the perfect cell, with the atoms held. Those are the states that were stable in r²SCAN or might become so, and the hybrid hasn't tested any other charge. The valence-band top is the perfect cell's highest level, moved by r²SCAN's step from its k-point to the true top, and the gap of 1.7 eV is HSE06's by our DFT code.", "As the Fermi level rises through the gap, the defect's charge goes from +1 to 0. (+1/0) is shallow: no deeper state of its electron was found, and a hydrogen-like model with a calculated band mass of 0.41 free-electron masses binds it by under 0.01 eV. No negative state was found to be stable in the gap.", "Counting from the valence-band top, the study from r²SCAN's energies, in the same gap, has (+1/0) shallow, under 0.01 eV from the conduction-band bottom by a hydrogen-like model.", "At a charge of +1, it has 10 Ca at 3.10 to 3.68 Å, where As had 10 Ca at 3.06 to 3.61 Å.", "In HSE06 some of the charge is in a band at a charge of 0, so that state is left out.", "At a charge of −1 the extra electrons spread widely from each of the search's usual starting structures that settled in PBEsol, whose conduction band lies too low. So four distorted starting structures were relaxed again at a k-point where that band lies 0.46 eV higher. None gave a settled structure with those electrons localised in the gap. A DX centre isn't ruled out.", "These further numbers aren't settled. A state at a charge of 0 isn't counted, since some of the charge is in a band. If it is counted, then by HSE06's own states, at +1 and 0, (+1/0) lies 0.17 eV inside the conduction band. The energy of so spread an electron depends on the cell. At its one k-point, the perfect crystal's lowest empty level lies 0.38 eV above the conduction-band bottom, and the electron gains up to 0.10 eV by exchange with itself."], "on_the_method": {"known_error": "Twenty donors' levels were 0.13 eV from measured ones on average, but the eight deeper than 0.1 eV were 0.3 off and the worst 1.2."}}, "run_times": {"this_property": ["Our DFT code, r²SCAN single point (20 atoms, 24 k-points): 12 s on 4 vCPUs (Intel Xeon).", "Our DFT code, HSE06 single point (20 atoms, 32 k-points): 69 s on 32 vCPUs (Intel Xeon).", "Our DFT code, r²SCAN single point with band energies (20 atoms, 54 k-points, bands at 4 k-points): 23 s on 4 vCPUs (Intel Xeon).", "Our DFT code, r²SCAN DFPT Γ-point phonons, permittivity and Born charges with their ground state (20 atoms, 72 k-points, further k-points of its own for the field's response): 3.4 min on 16 vCPUs (AMD EPYC).", "pydefect, finite-size charge corrections, 10 runs: 2 to 3 s each on 4 vCPUs (AMD EPYC), summing to 28 s.", "Its runs, timed or not, include those on the perfect crystal, and the semilocal search for the defect's structures."]}}